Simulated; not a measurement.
{"formula": "Sc5P2", "space_group": "P-1", "property": "altermagnetism and spin splitting", "method": {"name": "r²SCAN", "program": "dft", "known_error": "Its classing of a given order agreed with a second analysis for all 137 antiferromagnets in our tests, so it is as sure as the calculated order and structure."}, "notes": ["These values belong to the calculated collinear order, which may well not be the real one, and another order would have others."], "caution": "The crystal's structure or ground state is in some doubt; see the notes after the results.", "values": {"is_altermagnet": false, "largest_spin_moment_within_a_sphere_μB": 0.22}, "structure": {"cell": {"a": 5.873, "b": 6.8, "c": 7.624, "alpha": 83.08, "beta": 70.83, "gamma": 89.85}, "sites": [["Sc", "2i", 0.0054, 0.4414, 0.2986], ["Sc", "2i", 0.1803, 0.1761, 0.9509], ["Sc", "2i", 0.1822, 0.9005, 0.3255], ["Sc", "2i", 0.3714, 0.6994, 0.9434], ["Sc", "2i", 0.3922, 0.2503, 0.4933], ["P", "2i", 0.1999, 0.9099, 0.6984], ["P", "2i", 0.4533, 0.586, 0.2658]], "relaxed_in": "r²SCAN", "starting_structure": "a calculated one from the Alexandria database"}, "ground_state": {"method": "r²SCAN", "program": "dft", "energy_above_hull_meV_per_atom": 25, "magnetic_order": "antiferromagnetic"}, "notes_on_the_results": {"notes": ["In the calculated order, spins are parallel out to 3.63 Å, and opposed in all of the Sc5–Sc5 pairs at 3.65 Å and in all of the Sc2–Sc2 pairs at 4.67 Å. An element's sites are numbered as they come in the structure. The real crystal's pattern can be another.", "It isn't an altermagnet, since a translation takes one spin's atoms to the other's, which makes the two spins' bands the same at every k-point. None of the orders that were searched is one.", "The remaining notes are on the crystal's structure and ground state.", "The crystal's relaxation began in space group C2/c with 14 atoms in the primitive cell, and didn't keep that symmetry.", "DFT often gives a metal weak moments that the real one lacks, so this one's may not be real."]}}